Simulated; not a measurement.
{"formula": "Zr2Pd2GaBi", "space_group": "I-42d", "property": "surface energy and band edges", "of": {"face": "(1 1 0)", "termination": "Zr2Pd2GaBi, with Zr2Pd2GaBi at 2.24 Å beneath it as cut"}, "method": {"name": "r²SCAN on a slab, with HSE06 for the band edges that are marked so", "program": "dft", "known_error": "In our tests on ten faces, ionisation energies were on average 0.4 eV off in HSE06 and 0.8 in r²SCAN, and up to 1.1 and 1.7 too low (MgO), and seven faces' affinities 0.3 and 0.4 eV off on average, and up to 0.9 and 1.2; the surface energy is untested."}, "notes": ["The band edges are the crystal's own, and leave out the face's states in the gap.", "The slab is bare and stoichiometric. A learned potential (PET-OMat) chose its cut and starting positions, from which r²SCAN relaxed it, with its middle held. A reconstruction may have been missed.", "The remaining notes are on the crystal's structure and ground state.", "Without spin–orbit coupling, the gap in r²SCAN of a compound of Pb, Bi or Po can be far wider than the real one, as it is in PbTe and Bi₂Te₃."], "values": {"surface_energy_J_per_m2": 1.63, "ionisation_energy_eV": 4.18, "electron_affinity_eV": 3.62, "ionisation_energy_hse06_eV": 4.24, "electron_affinity_hse06_eV": 3.59, "gap_at_face_eV": 0.13, "filled_surface_states_above_valence_top_eV": 0.26, "empty_surface_states_below_conduction_bottom_eV": 0.18, "tensile_surface_stress_averaged_over_directions_N_per_m": 0.6, "outer_atoms_move_out_from_slab_middle_A": {"Pd": -0.14, "Zr": {"least": -0.16, "greatest": -0.06}, "Ga": -0.32, "Bi": 0.3}}, "structure": {"cell": {"a": 6.333, "c": 12.608}, "sites": [["Zr", "8c", 0, 0, 0.2434], ["Pd", "8d", 0.2371, 0.25, 0.125], ["Ga", "4a", 0, 0, 0], ["Bi", "4b", 0, 0, 0.5]], "relaxed_in": "r²SCAN", "starting_structure": "a calculated one from the Open Quantum Materials Database", "slab": {"atoms": 60, "thickness_A": 22.4, "surface_cell": {"a": 7.73, "b": 7.73, "gamma": 109.2}}}, "ground_state": {"method": "r²SCAN", "program": "dft", "energy_above_hull_meV_per_atom": 0, "magnetic_order": "none"}, "notes_on_the_results": {"notes": ["The cut breaks 7.1 Zr–Bi (3.17 Å), 7.1 Zr–Ga (3.17 Å), 7.1 Zr–Pd (2.64 to 2.83 Å), 3.5 Pd–Bi (2.79 Å) and 3.5 Pd–Ga (2.69 Å) bonds per nm², for the two new faces together.", "The values leave out spin–orbit coupling, which takes the crystal's gap from 0.56 to 0.53 eV, and can move both band edges."]}, "run_times": {"this_property": ["The learned potential PET-OMat, first guess at the structure, which DFT may not use (12 atoms): 9 s on 4 vCPUs (AMD EPYC).", "The learned potential PET-OMat, screening and relaxations of candidate slabs, 4 runs (at most 128 atoms): from 34 s (1 face) to 5.3 min (13 faces) on 16 vCPUs, summing to 7.6 min.", "r²SCAN single point, 18 runs: from 13 s (24 atoms, 25 k-points, cell with vacuum) to 3.7 min (36 atoms, 81 k-points, cell with vacuum) on 16 vCPUs, summing to 20 min.", "r²SCAN single point, 7 runs: from 31 s (12 atoms, 128 k-points) to 2.7 min (24 atoms, 60 k-points) on 4 vCPUs (Intel Xeon), summing to 8.2 min.", "r²SCAN relaxation in a fixed cell, 11 runs (cell with vacuum): from 19 s (24 atoms, 16 k-points, 5 steps) to 4.5 min (36 atoms, 36 k-points, 5 steps) on 16 vCPUs, summing to 11 min.", "r²SCAN single point with band energies, 4 runs (cell with vacuum): from 50 s (36 atoms, 20 k-points, bands at 20 k-points) to 3.9 min (60 atoms, 16 k-points, bands at 20 k-points) on 16 vCPUs, summing to 9.1 min.", "r²SCAN single point with band energies (12 atoms, 75 k-points, bands at 1 k-point): 23 s on 4 vCPUs (Intel Xeon).", "HSE06 single point with band energies (12 atoms, 75 k-points, bands at 1 k-point): 33 s on 16 vCPUs (Intel Xeon).", "HSE06 single point, 5 runs (cell with vacuum): from 95 s to 5.2 min (both of those: 24 atoms, 9 k-points) on 16 vCPUs, summing to 16 min.", "Together these used 18 vCPU-hours.", "These runs were for 5 cuts of its faces together."]}}